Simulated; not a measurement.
{"formula": "InAl3P4", "space_group": "P-43m", "property": "a dopant's or impurity's charge states, levels and formation energy", "of": {"defect": "Mg on Al's site"}, "series": ["Guests on Al's site in InAl3P4 (P-43m)", "Mg on Al's site in different crystals"], "results": {"r²SCAN": {"method": {"name": "r²SCAN supercell at one k-point, searched from several starting structures in PBEsol, corrected for its size, and set against HSE06's band edges", "program": "VASP 6.6.1 for the supercells and the alignment of the band edges, and our DFT code for the host's permittivities, gap in HSE06 and competing phases, with our own scripts for the search, the relaxations and the size correction", "known_error": "As it's run here, 23 levels of single acceptors were 0.20 eV from measured ones on average, or 48% of their mean depth, and mostly too deep. It gave no value for 1 more, which may be the harder ones. The tests of the method as it's run here weren't blind: the calculation, and our rules for which values count, were refined after results on those cases had been seen, though nothing was fitted to them. With earlier builds and no larger supercell, a blind test missed our pass mark on 15 acceptors, whose depths were 0.20 eV from measured ones on average (75% of the mean depth), and mostly too large. Localised holes have come out as much as 0.8 eV too deep, which for Zn in Ga₂O₃ was 108% of the measured depth. Formation energies were checked only for 8 interstitial 3d metals in Si, and were 0.43 eV (16%) from measured ones on average, and mostly too low.", "formation_energies": "They are VASP's, all raised by 0.02 eV, which is our DFT code's difference from it on single points at a charge of −1, each with its own elements. That is because VASP's PAW files here are lighter."}, "values": {"host_band_gap_in_HSE06_eV": 2.4, "stable_charges": [0, -1], "further_charges_may_be_stable": true, "transition_levels": [{"charges": "0/-1", "above_valence_band_eV": null, "below_conduction_band_eV": null}], "formation_energy_with_fermi_level_at_valence_band_top_eV": {"0": null, "-1": 1.68}, "formation_energy_with_fermi_level_in_mid_gap_eV": 0.48, "growth_for_these_energies": {"favours_the_defect": "most", "chemical_potentials_from_elements_at_0_K_eV": {"Mg": -1.25, "Al": -1.31}, "in_equilibrium_with": ["the phases into which the crystal would decompose, in its place", "solid MgP₄ from the Materials Project", "solid AlP from the Materials Project", "solid Mg₃P₂ from the Materials Project"]}, "unpaired_electrons": {"0": 1, "-1": 0}}, "bader_charges": {"method": "Bader's partition of r²SCAN's density in our DFT code, on VASP's structures and spins, in units of e. They are usually much smaller than formal charges.", "by_the_cell's_charge": {"−1": {"guest": 1.61, "atom_that_it_replaces": 2.2, "nearest_neighbours": [{"element": "P", "count": 4, "mean_charge": -1.88, "in_the_perfect_crystal": -1.89}]}}}, "second_code": {"method": "Our DFT code repeated the stable states in r²SCAN as single points on VASP's structures and spins, with its own PAW files and its own energies of the elements. It then searched each for a lower electronic state, with the spin free and the atoms held. The structures, the band edges, any change in a larger supercell and any hydrogen-like estimate are taken from the first calculation, so those aren't checked. For a localised carrier only the closed shell at its structure was repeated, since its energy is taken from that.", "formation_energy_from_the_elements_in_mid_gap": {"VASP_eV": 0.52, "dft_eV": 0.54, "difference_as_percent": 3.1}, "search_by_charge": {"−1": "It found no state more than 0.05 eV lower."}}}, "HSE06": {"method": {"name": "HSE06 supercell at one k-point, with the atoms relaxed from where r²SCAN left them after a search in PBEsol, and corrected for its size", "program": "Our DFT code, after the semilocal runs in VASP 6.6.1, with our own scripts for the search, the relaxations and the size correction", "known_error": "As it's run here, 22 levels of single acceptors were 0.12 eV from measured ones on average, or 29% of their mean depth. It gave no value for 2 more, which may be the harder ones. The tests of the method as it's run here weren't blind: the calculation, and our rules for which values count, were refined after results on those cases had been seen, though nothing was fitted to them. It usually binds a localised hole less deeply than the study in r²SCAN does."}, "values": {"host_band_gap_eV": 2.4, "stable_charges": [0, -1], "further_charges_may_be_stable": true, "transition_levels": [{"charges": "0/-1", "rests_on": "a hydrogen-like model with r²SCAN's band mass", "above_valence_band_eV": 0.14, "below_conduction_band_eV": 2.26, "kind": "shallow acceptor"}]}}, "DD-RSH-CAM": {"method": {"name": "DD-RSH-CAM supercell at one k-point, with the atoms relaxed from where r²SCAN left them after a search in PBEsol, and corrected for its size", "program": "Our DFT code, after the semilocal runs in VASP 6.6.1, with our own scripts for the search, the relaxations and the size correction", "known_error": "As it's run here, 20 levels of single acceptors were 0.53 eV from measured ones on average, or 122% of their mean depth, and mostly too deep. We count that as a miss. It gave no value for 4 more, which may be the harder ones. The tests of the method as it's run here weren't blind: the calculation, and our rules for which values count, were refined after results on those cases had been seen, though nothing was fitted to them. Localised holes have come out over 1 eV too deep, which for Li in MgO is over 150% of the measured depth."}, "values": {"host_band_gap_eV": 2.55, "stable_charges": [0, -1], "further_charges_may_be_stable": true, "transition_levels": [{"charges": "0/-1", "above_valence_band_eV": 0.2, "below_conduction_band_eV": 2.35}]}}}, "formation_energy_from_the_elements_in_mid_gap": {"about": "The guest comes from its element at 0 K, and any atom that it replaces returns to its own, so no compound limits their chemical potentials. The Fermi level is in the middle of HSE06's gap, and each method has its own lowest charge there. The elements have r²SCAN's structures and magnetic orders in each method, but for weak moments and moves worth under 0.05 eV, and any change that r²SCAN found in a larger supercell is added in each. Unless it's noted otherwise, the r²SCAN and rev-vdW-DF2 values are VASP's, shifted by our DFT code's difference from it on single points in r²SCAN. The HSE06 value comes from the same code and supercells as its levels, with no dispersion forces. The rev-vdW-DF2 value comes from single points in VASP on r²SCAN's structures and spins, at each charge within 0.5 eV of the lowest in r²SCAN. HSE06's and rev-vdW-DF2's formation energies haven't been checked against measurements.", "r²SCAN": {"program": "VASP, shifted towards our DFT code", "charge": -1, "energy_eV": 0.54}, "HSE06": {"program": "our DFT code", "charge": -1, "energy_eV": 0.6, "by_charge_with_fermi_level_at_valence_band_top_eV": {"−1": 1.81}}, "rev-vdW-DF2": {"program": "VASP, shifted towards our DFT code", "charge": -1, "energy_eV": 0.54}, "agreement": {"on_the_sign": "they agree", "spread_eV": 0.06, "spread_as_percent_of_the_mean_size": 11}}, "explaining_quantities": {"about": "These are for the first supercell, and the charges that came out stable, except those whose energy is only an estimate. Each functional relaxes from the last one's structure, and stops once it's predicted to gain under 8 meV more (16 in r²SCAN, after its first step), so distances may be a few hundredths of an Å off its own minimum, or still the last one's. One k-point can split bonds that should be equal, by as much as 6% for a soft centre in a narrow gap, and so a splitting of that size doesn't show a real distortion. A guest's move off its site may be false too. Orbitals are Kohn–Sham ones at the supercell's one k-point, which misses the band edges, and count from that functional's own valence-band top with no correction for the cell's charge, so they aren't transition levels. The nearest atoms needn't all be bonded.", "host_band_edges_on_r²SCAN's_structure_with_the_mean_potentials_aligned": {"r²SCAN": {"valence_band_top_eV": 0.0, "conduction_band_bottom_eV": 2.06}, "HSE06": {"valence_band_top_eV": -0.28, "conduction_band_bottom_eV": 2.12}}, "host_static_permittivity_in_r²SCAN_principal_values": [10.2, 10.2, 10.2], "r²SCAN": {"moments_and_shares": "within VASP's atomic spheres", "nearest_atoms_of_the_replaced_atom_Å": {"P": [2.38, 2.38, 2.38, 2.38]}, "by_charge": {"0": {"is_settled": false, "nearest_atoms_Å": {"P": [2.46, 2.46, 2.52, 2.71]}, "guest_off_its_site_Å": 0.12, "largest_move_of_a_host_atom_Å": 0.26, "percent_of_the_trapped_carrier_on_the_guest": 3}, "-1": {"no_atom_moved_in_this_functional": true, "nearest_atoms_Å": {"P": [2.49, 2.49, 2.49, 2.5]}, "guest_off_its_site_Å": 0.0, "largest_move_of_a_host_atom_Å": 0.12, "the_cell's_moment_μB": 0, "highest_filled_orbital": {"eV": -0.18, "percent_on_the_guest": 3}, "lowest_empty_orbital": {"eV": 2.52, "percent_on_the_guest": 0}}}}, "HSE06": {"moments_and_shares": "Hirshfeld's and Voronoi's, in our DFT code", "nearest_atoms_of_the_replaced_atom_Å": {"P": [2.38, 2.38, 2.38, 2.39]}, "by_charge": {"-1": {"no_atom_moved_in_this_functional": true, "nearest_atoms_Å": {"P": [2.49, 2.5, 2.5, 2.5]}, "guest_off_its_site_Å": 0.0, "largest_move_of_a_host_atom_Å": 0.12, "the_cell's_moment_μB": 0, "highest_filled_orbital": {"eV": -0.24, "percent_on_the_guest": 5}, "lowest_empty_orbital": {"eV": 2.89, "percent_on_the_guest": 1}}}}, "DD-RSH-CAM": {"moments_and_shares": "Hirshfeld's and Voronoi's, in our DFT code", "nearest_atoms_of_the_replaced_atom_Å": {"P": [2.38, 2.38, 2.38, 2.38]}, "by_charge": {"0": {"nearest_atoms_Å": {"P": [2.47, 2.47, 2.54, 2.62]}, "guest_off_its_site_Å": 0.08, "largest_move_of_a_host_atom_Å": 0.19, "the_cell's_moment_μB": 1, "moment_on_the_guest_μB": 0.04, "highest_filled_orbital": {"eV": -0.3, "percent_on_the_guest": 5}, "lowest_empty_orbital": {"eV": 0.42, "percent_on_the_guest": 6}}, "-1": {"no_atom_moved_in_this_functional": true, "nearest_atoms_Å": {"P": [2.49, 2.49, 2.49, 2.5]}, "guest_off_its_site_Å": 0.0, "largest_move_of_a_host_atom_Å": 0.12, "the_cell's_moment_μB": 0, "highest_filled_orbital": {"eV": -0.24, "percent_on_the_guest": 5}, "lowest_empty_orbital": {"eV": 3.04, "percent_on_the_guest": 1}}}}}, "structure": {"host": {"relaxed_in": "r²SCAN", "relaxed_by": "our DFT code", "cell": {"a": 5.579}, "sites": [["In", "1a", 0, 0, 0], ["Al", "3c", 0, 0.5, 0.5], ["P", "4e", 0.261, 0.261, 0.261]], "starting_structure": "an ordered model of a disordered alloy, made by putting other elements into a structure from the Materials Project or the Crystallography Open Database and relaxing it with the learned potential PET-OMat"}, "defect_in_r²SCAN": {"supercell_vectors_Å": [[-5.579, -5.579, 5.579], [-5.579, 5.579, 5.579], [-5.579, 0.0, -11.159]], "the_16_nearest_atoms_from_the_guest_by_charge_Å": {"0, not settled": [["P", -1.45, 1.4, -1.41], ["P", -1.45, -1.41, 1.4], ["P", 1.7, 1.31, 1.32], ["P", 1.76, -1.46, -1.45], ["In", 0.15, 2.74, 2.74], ["Al", -2.7, 2.82, -0.02], ["Al", -2.71, -0.03, 2.82], ["Al", -2.73, 0.03, -2.8], ["Al", -2.73, -2.81, 0.04], ["In", 0.1, -2.79, 2.79], ["In", 0.01, -2.79, -2.79], ["In", 0.09, 2.8, -2.8], ["Al", 2.95, 2.81, -0.01], ["Al", 2.95, -0.01, 2.81], ["Al", 3.0, 0.03, -2.84], ["Al", 2.99, -2.86, 0.04]], "-1": [["P", 1.54, -1.4, -1.37], ["P", -1.54, 1.38, -1.39], ["P", -1.54, -1.4, 1.38], ["P", 1.55, 1.38, 1.39], ["In", 0.02, 2.79, 2.78], ["In", -0.02, 2.79, -2.78], ["In", 0.03, -2.8, -2.78], ["In", -0.02, -2.8, 2.78], ["Al", 2.82, -0.04, -2.79], ["Al", -2.81, -0.04, 2.79], ["Al", -2.81, 2.8, -0.02], ["Al", -2.81, 0.02, -2.8], ["Al", 2.81, 2.8, 0.03], ["Al", 2.81, 0.02, 2.8], ["Al", -2.82, -2.82, 0.03], ["Al", 2.82, -2.82, -0.03]]}}}, "notes": {"on all the methods": ["Charges from +1 to −1 were calculated, in a supercell of 48 atoms whose images lie 9.7 Å apart. There, at one mean-value k-point, away from Γ, VASP relaxed 21 defect structures with PBEsol, and then, with r²SCAN, the best at each charge that the defect held. A relaxation stops, often at its first step in the second functional, once it is predicted to gain under 4 meV more in the first or 8 meV in the second (16 after its first step), and that gain is counted. One that runs out of steps may have up to 50 meV left. The size correction (after Kumagai and Oba) uses a static permittivity of 10.2. Of the structures in PBEsol, 8 began from random distortions, at charges of 0 and −1. Where PBEsol left other forms near the best there, the lowest few were relaxed in r²SCAN too. Last, three in PBEsol began from the best structure of a nearby charge. That stage found no clearly lower state that is counted.", "Only the nearest neighbours are listed, so longer bonds may be left out.", "Every value leaves out spin–orbit coupling, which in r²SCAN narrows the host's gap by 0.04 eV (2%).", "The host was relaxed with its symmetry kept. On a coarser k-mesh that both codes took, VASP's gap with the supercell's PAW files differs from our DFT code's in HSE06 by +0.001 eV (+0.1%), and in DD-RSH-CAM by +0.004 eV (+0.1%).", "DD-RSH-CAM's share of exact exchange comes from the electronic permittivity in r²SCAN, and wasn't made self-consistent. Fitted to the screening in the random-phase approximation on r²SCAN's bands, its inverse range is 1.23 Å⁻¹.", "The search can still miss a lower structure. In 91 settled defects of a random sample, twelve further random starting structures at each charge that they held lowered the least energy at some Fermi level by over 0.1 eV in 11, in r²SCAN's first supercell. The median of those falls was 0.4 eV (17% of the gap), and the largest 1.9 eV. Counting unstable charges too, 27 of 424 states fell by over 0.1 eV. This record's values include no such further random structures.", "To scale any error here, 0.1 eV is 4.2% of this crystal's gap in HSE06. The tests and other runs of ours that the methods' notes cite mostly used earlier builds of the programs."], "on r²SCAN": ["Aligned by the mean electrostatic potential, HSE06's valence-band top lies 0.28 eV below r²SCAN's, and its conduction-band bottom 0.06 eV above r²SCAN's, whose gap is 2.06 eV with the supercell's settings. Unless it is said below, a deep level stays put while those edges move, so its depth changes by that edge's shift.", "With r²SCAN, VASP also ran the states that are stable or nearly so in a larger supercell, of 96 atoms whose images lie 13.7 Å apart, but at a charge of 0, a carrier that was held in the first cell didn't stay localised there by our test, which can be too strict. So they all keep the first cell's energies, of which that state's is less sure than usual. In the larger cell the trapped hole spread out. So it isn't settled that the hole traps itself, and its trapped structure may come from the first cell's small size.", "It isn't known whether the defect can turn positive.", "At a charge of −1, it has 4 P at 2.49 Å, where Al had 4 P at 2.38 Å. At a charge of 0 the defect has the localised hole. 40% of its orbital is on one P, with 22% in all on two more P and 6% on one In nearby. The first P's 2 bonds to Al, of 2.34 Å, lengthen by 0.04 Å, its bond to In, of 2.49 Å, lengthens by 0.08 Å, and its bond to Mg, of 2.49 Å, lengthens by 0.22 Å.", "These energies put the crystal 12 meV per atom above its competing phases of other formulas, which is within the functional's error, so it is taken as level with them, which narrows the chemical potentials' range or fixes them.", "The following capture's numbers are only for information, and aren't settled, since the energy of one of its two charges isn't. At a charge of 0 the defect can capture an electron from the conduction-band bottom, which frees 2.20 eV. The atoms then move, by 2.3 amu^½ Å in mass-weighted distance, and give 0.41 eV to phonons, so the emission peaks at 1.80 eV. Of that relaxation, 0.06 eV is the correction for the cell's size, mostly for the ions' polarisation beyond it. The motion and its forces are only those within the cell. By the forces that set off that motion, the phonons' mean energy is 36 meV, and so the Huang–Rhys factor is 11. That makes the band 0.28 eV wide at half its height in the cold, and 0.37 eV at 300 K. The two states' parabolas cross 2.0 eV up, which is the classical barrier to capture without light. Any error in HSE06's gap passes into these energies.", "At a charge of 0 the hole was trapped only in the first supercell, so it may be shallow, and that charge's energy and levels aren't settled.", "These numbers aren't settled, and are only for information. With the Fermi level at the valence-band top, the formation energy came out at 1.48 eV at a charge of 0. A localised carrier's energy is from an orbital of the distorted cell without it, and moves with its band edge from r²SCAN to HSE06. Counted from the valence-band top, the runs put the level (0/−1) at 0.20 eV.", "With the Fermi level less than 0.72 eV below the conduction-band bottom its energy is below zero, so it would form until it had pushed the Fermi level back.", "HSE06 often makes so wide a gap too narrow, by a few tenths of an eV or, in the widest, by over 2 eV, so levels may lie further from one edge or both than is given, and one just inside the true gap may be missed. The edges' error also passes into the formation energies of charged states, and of those with a shallow or localised carrier.", "The chemical potentials rest on energies at 0 K in r²SCAN, by our DFT code, of the elements, the host and any competing phases, each relaxed within its symmetry and searched for lower magnetic states in small cells. Those phases were picked from lists of known and predicted crystals by earlier calculations and learned potentials' estimates, so one may have been missed. Unmeasured cells that seem to be only the host with a little of the guest weren't counted."], "on HSE06": ["Our DFT code then relaxed the perfect cell and four of the defect's structures in HSE06, on the same lattice. The perfect cell's atoms moved by up to 0.01 Å, which gained 0.00 eV, and the defect's structures were given the same moves beforehand. The valence-band top and the gap of 2.40 eV are HSE06's by our DFT code for the crystal's own cell, whose atoms were relaxed likewise, but on a k-mesh and with its symmetry kept. That hardly changed the gap.", "At each structure's end our DFT code searched for a lower electronic state, with the net spin free. The atoms were held in that search, so it can miss a state that is lower only once they have moved. For the states that count it found none more than 0.03 eV lower.", "With r²SCAN, VASP also ran the states that are stable or nearly so in a larger supercell, of 96 atoms whose images lie 13.7 Å apart, but at a charge of 0, a carrier that was held in the first cell didn't stay localised there by our test, which can be too strict. So they all keep the first cell's energies, of which that state's is less sure than usual.", "As the Fermi level rises through the gap, the defect's charge goes from 0 to −1. (0/−1) is shallow: no deeper state of its hole was found, and a hydrogen-like model with a calculated band mass of 1.1 free-electron masses binds it by roughly 0.14 eV. No positive state was found to be stable in the gap (but no starting structure put a second hole into the first one's distortion).", "Counting from the valence-band top, the study from r²SCAN's energies, in the same gap, has (0/−1) at 0.20 eV. That study's energy at a charge of 0 isn't plain r²SCAN's, whose self-interaction tends to spread a carrier. The trapped hole's energy is taken from its orbital, as calculated in the same structure without that carrier. Not all of that study's levels are settled.", "At a charge of −1, it has 4 P at 2.50 Å, where Al had 4 P at 2.38 Å.", "At a charge of +1 it can rearrange, but the best such structure that was found misses being stable by 0.63 eV where it comes nearest: it has 4 P at 2.39 to 2.61 Å, where Al had 4 P at 2.38 Å, and lies 0.6 Å off the site, and two P have formed a bond of 2.56 Å.", "The defect's own relaxation in HSE06 gained 0.02 eV at +1, 0.04 eV at 0 and 0.00 eV at −1.", "These further numbers aren't settled. Another state at a charge of 0 isn't counted, since a carrier has a wide orbital, which in so small a cell gains too much by exchange with itself. If it is counted, then by HSE06's own states, at +1, 0 and −1, (0/−1) lies 0.09 eV above the valence-band top. The energy of so spread a hole depends on the cell. At its one k-point, the perfect crystal's highest filled level lies 0.45 eV below the valence-band top, and the hole gains up to 0.13 eV by exchange with itself.", "A shallow level's depth isn't the hybrid's own, since the model takes the mass and permittivity that the study in r²SCAN used. HSE06 often makes so wide a gap too narrow, by a few tenths of an eV or, in the widest, by over 2 eV, so levels may lie further from one edge or both than is given, and one just inside the true gap may be missed."], "on DD-RSH-CAM": ["Our DFT code then relaxed the perfect cell and four of the defect's structures in DD-RSH-CAM, on the same lattice. The perfect cell's atoms hardly moved. The valence-band top and the gap of 2.55 eV are DD-RSH-CAM's by our DFT code for the crystal's own cell, whose atoms were relaxed likewise, but on a k-mesh and with its symmetry kept. That hardly changed the gap. DD-RSH-CAM's share of exact exchange falls from 100% at short range to 13% at long range, which is the inverse of the crystal's electronic permittivity, and is half way between at 0.4 Å.", "At each structure's end our DFT code searched for a lower electronic state, with the net spin free. The atoms were held in that search, so it can miss a state that is lower only once they have moved. For the states that count it found none more than 0.03 eV lower.", "With r²SCAN, VASP also ran the states that are stable or nearly so in a larger supercell, of 96 atoms whose images lie 13.7 Å apart, but at a charge of 0, a carrier that was held in the first cell didn't stay localised there by our test, which can be too strict. So they all keep the first cell's energies, of which that state's is less sure than usual.", "No positive state was found to be stable in the gap (but no starting structure put a second hole into the first one's distortion).", "Counting from the valence-band top, the study from r²SCAN's energies, in HSE06's gap of 2.4 eV, has (0/−1) at 0.20 eV. That puts (0/−1) 2.20 eV below HSE06's conduction-band bottom. That study's energy at a charge of 0 isn't plain r²SCAN's, whose self-interaction tends to spread a carrier. The trapped hole's energy is taken from its orbital, as calculated in the same structure without that carrier. Not all of that study's levels are settled.", "At a charge of −1, it has 4 P at 2.49 Å, where Al had 4 P at 2.38 Å. At a charge of 0, with one unpaired electron and 50% of the atoms' spin on two P, it has 4 P at 2.47 to 2.62 Å, where Al had 4 P at 2.38 Å.", "At a charge of +1 it can rearrange, but the best such structure that was found misses being stable by 0.47 eV where it comes nearest: it has 4 P at 2.39 to 2.60 Å, where Al had 4 P at 2.38 Å, and lies 0.6 Å off the site, and two P have formed a bond of 2.55 Å.", "The defect's own relaxation in DD-RSH-CAM gained 0.01 eV at +1, 0.04 eV at 0 and 0.00 eV at −1.", "Of that relaxation, 0.05 eV is the correction for the cell's size, mostly for the ions' polarisation beyond it. The motion and its forces are only those within the cell. By the forces that set off that motion, the phonons' mean energy is 37 meV, and so the Huang–Rhys factor is 5.3. That makes the band 0.20 eV wide at half its height in the cold, and 0.26 eV at 300 K. The two states' parabolas cross 5.9 eV up, which is the classical barrier to capture without light. Any error in DD-RSH-CAM's gap passes into these energies. Stiff modes rule the phonons' mean energy, so the Huang–Rhys factor is a lower bound. This hybrid's light, as it's calculated here, wasn't checked against measurement. In r²SCAN a carrier at a charge of 0 didn't stay localised in the larger supercell. The hybrid wasn't run there, so the first cell's small size may be what holds its own, and this capture's numbers are less sure.", "These further numbers aren't settled. Another state at a charge of 0 isn't counted, since a carrier has a wide orbital, which in so small a cell gains too much by exchange with itself. If it is counted, then by DD-RSH-CAM's own states, at +1, 0 and −1, (0/−1) lies 0.20 eV above the valence-band top. The energy of so spread a hole depends on the cell. At its one k-point, the perfect crystal's highest filled level lies 0.45 eV below the valence-band top, and the hole gains up to 0.23 eV by exchange with itself.", "The search can miss holes that are trapped on separate anions, and the hybrid was given a further start for them only where its notes say so, on one choice of atoms. So a state with several holes may lie lower than any here, by some tenths of an eV or more, which would move or add levels on the valence band's side."]}, "run_times": ["HSE06 single point, with a search for lower states, in our DFT code (48 atoms): 54 s on 8 vCPUs (AMD EPYC).", "HSE06 relaxation, with a search for lower states, in our DFT code, 5 runs (48 atoms): 34 to 463 s each on 8 vCPUs (AMD EPYC, Intel Xeon).", "HSE06 band edges of the host in our DFT code, 2 runs (8 atoms): 5 to 9 s each on 16 vCPUs (AMD EPYC).", "HSE06 relaxation of the host's own cell in our DFT code (8 atoms): 13 s on 8 vCPUs (AMD EPYC).", "DD-RSH-CAM single point, with a search for lower states, in our DFT code, 2 runs (48 atoms): 46 to 67 s each on 8 vCPUs (AMD EPYC, Intel Xeon).", "DD-RSH-CAM relaxation, with a search for lower states, in our DFT code, 5 runs (48 atoms): 33 to 586 s each on 8 vCPUs (AMD EPYC, Intel Xeon).", "DD-RSH-CAM band edges of the host in our DFT code, 2 runs (8 atoms): 6 to 10 s each on 16 vCPUs (AMD EPYC).", "DD-RSH-CAM relaxation of the host's own cell in our DFT code (8 atoms): 36 s on 8 vCPUs (Intel Xeon).", "HSE06 single point of a reference in our DFT code, 2 runs (1 to 2 atoms): 11 to 17 s each on 8 vCPUs (AMD EPYC).", "r²SCAN single point, with a search for lower states, in our DFT code, 3 runs (48 atoms): 22 to 70 s each on 8 vCPUs (AMD EPYC, Intel Xeon).", "r²SCAN single point of a reference in our DFT code, 2 runs (1 to 2 atoms): 6 to 7 s each on 8 vCPUs (Intel Xeon)."]}